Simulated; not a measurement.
{"formula": "PbCr3(BO3)4", "space_group": "R32", "property": "band gap", "method": {"name": "HSE06, without phonons or spin–orbit coupling", "program": "dft", "known_error": "In our tests on 44 magnetic insulators of 3d metals, HSE06 missed the measured gap, mostly an edge of absorption, by 0.7 eV on average, and was usually too wide."}, "notes": ["The least direct gap is taken within one spin.", "Spin–orbit coupling, which is left out, may narrow or close this gap.", "In our tests on 186 insulators with lead, it took 0.3 eV off the gap in the median, and up to 1.4.", "HSE06's band edges were sought on its k-mesh, at points where the ground state's bands lie at or near their edges, and where its own levels pointed to a narrower gap. So a place that symmetry doesn't fix is usually taken from those bands, and is only rough.", "HSE06 can hold up moments and open a false gap in a compound that is really a metal, as many with one d electron or a mixed valence are.", "HSE06 with spin–orbit coupling isn't set up here for magnets.", "Coordinates of k are in the reciprocal axes of the conventional cell.", "The remaining notes are on the crystal's structure and ground state.", "r²SCAN+U can choose the wrong magnetic order, or give one to a crystal that really has none."], "caution": "The crystal's structure or ground state is in some doubt; see the notes after the results.", "values": {"band_gap_eV": 0.55, "gap_type": "between opposite spins", "valence_top_at": "near k = (1, 0, 0.04)", "conduction_bottom_at": "Γ", "least_direct_gap_eV": 0.75, "least_direct_gap_at": "near k = (0, 0, 0.07)", "band_gap_with_spin_orbit_eV": null, "sizes_of_the_largest_moments_within_atomic_spheres_μB": {"Cr": 2.4, "Pb": 0.16}}, "structure": {"cell": {"a": 9.535, "c": 7.509}, "sites": [["Pb", "3a", 0, 0, 0], ["Cr", "9d", 0.5563, 0, 0], ["B", "3b", 0, 0, 0.5], ["B", "9e", 0.4429, 0, 0.5], ["O", "9e", 0.5877, 0, 0.5], ["O", "9e", 0.8551, 0, 0.5], ["O", "18f", 0.0314, 0.2214, 0.1879]], "relaxed_in": "r²SCAN+U (U = 1 eV on Cr)", "starting_structure": "a calculated one from the Alexandria database"}, "ground_state": {"method": "r²SCAN+U", "program": "dft", "energy_above_hull_meV_per_atom": 40, "band_gap_eV": 0.0, "band_gap_with_spin_orbit_eV": 0.0, "magnetic_order": "ferromagnetic"}, "notes_on_the_results": {"notes": ["The valence top is in the minority spin, and the conduction bottom in the other.", "The structure was relaxed as a metal's, since r²SCAN+U leaves it no gap.", "The remaining notes are on the crystal's structure and ground state.", "The crystal comes out as a metal with its U, which suits insulators: a U favours moments, and an order of charges or orbitals that would open a gap can be missed."]}, "run_times": {"this_property": ["HSE06 single point with band energies, 6 runs (20 atoms, 100 k-points, spin-polarised): from 2.8 min (bands at 4 k-points) to 3.8 min (bands at 5 k-points) on 16 vCPUs (Intel Xeon), summing to 20 min.", "PBEsol+U single point, 2 runs (20 atoms, 3×3×3 k-mesh, spin-polarised): 8 s each on 4 vCPUs (Intel Xeon).", "PBEsol+U search for the lowest filling of the orbitals (20 atoms, 3×3×3 k-mesh, spin-polarised, light settings): 18 s on 4 vCPUs (Intel Xeon).", "Together these used 5.5 vCPU-hours."]}}